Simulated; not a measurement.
{"formula": "Bi6SnSe10", "space_group": "R-3m", "property": "phonon spectrum", "method": {"name": "harmonic phonons by finite displacements in r²SCAN+rVV10", "program": "The DFT code for the forces and phonopy 4.13 for the interpolation, with our own scripts for the force constants and sums", "known_error": "In our tests of r²SCAN on insulators without moments, the highest optical frequency at Γ, without any longitudinal shift, was typically 1.3% from the measured one (91 crystals) and the entropy at 298 K 1.2% (62), with nine in ten within about 6 and 4%, but one soft polar mode was 30% too low."}, "notes": ["The force constants are from frozen waves at 4 distinct wavevectors, on a superlattice that is at least 8 Å across.", "The LO–TO splitting is from Born charges and ε∞ found by perturbation theory with r²SCAN.", "The sums over the modes are given whether or not the crystal survives to each temperature, and leave out anharmonicity and thermal expansion.", "An instability between the calculated wavevectors could be missed, as could a weak one to a uniform strain.", "The Debye temperature is that of a Debye spectrum with the same mean frequency, and can lie far from the usual one, which rests on the sound waves.", "The dispersion's lines are in the reciprocal axes of the conventional cell, and run from Γ up to the wave that doubles the primitive cell. A point with * is interpolated, which is least sure for the lowest branches, and can make a real mode imaginary. At ζ = 0 the longitudinal modes have their shift for that direction. On a superlattice under 10 Å across, a low mode with * can be off by half or more, as one was in our test of HfVGe.", "Wavevectors q are in the reciprocal axes of the conventional cell.", "The vibrations are calculated without spin–orbit coupling, which can shift them with such heavy atoms.", "The remaining notes are on the crystal's structure and ground state.", "Without spin–orbit coupling, the gap in r²SCAN+rVV10 of a compound of Pb, Bi or Po can be far wider than the real one, as it is in PbTe and Bi₂Te₃.", "With spin–orbit coupling a gap in r²SCAN+rVV10 is usually too narrow, so it needn't be nearer the real one than the gap without."], "caution": "Some of these results are doubtful; see the notes after them.", "values": {"has_imaginary_modes": false, "highest_frequency_cm-1": 182, "optical_frequencies_at_gamma_cm-1": [13, 13, 14, 14, 20, 21, 29, 29, 39, 39, 40, 40, 50, 56, 56, 66, 66, 68, 72, 80, 80, 84, 84, 102, 110, 110, 132, 132, 134, 134, 135, 135, 137, 137, 138, 138, 139, 139, 147, 152, 159, 162, 175, 177, 179, 180, 181, 182], "frequencies_at_zone_boundary_cm-1": {"q = (0, 0, 3/2)": [8, 8, 8, 8, 11, 12, 16, 16, 25, 29, 29, 39, 39, 40, 40, 49, 56, 56, 67, 67, 69, 72, 79, 79, 85, 85, 102, 110, 110, 132, 132, 133, 133, 135, 135, 137, 137, 138, 138, 139, 139, 152, 159, 159, 168, 176, 178, 180, 180, 181, 182], "q = (1/2, 0, 1/2)": [39, 40, 41, 45, 46, 46, 48, 50, 54, 55, 55, 56, 58, 65, 70, 71, 72, 76, 79, 85, 88, 88, 89, 89, 92, 93, 94, 104, 119, 119, 121, 123, 125, 126, 128, 132, 133, 134, 136, 136, 137, 142, 145, 147, 147, 157, 158, 160, 162, 164, 165], "q = (0, 1/2, 1)": [39, 40, 41, 45, 46, 46, 48, 50, 54, 54, 55, 56, 58, 65, 70, 71, 72, 77, 79, 84, 88, 88, 89, 89, 92, 93, 94, 103, 119, 119, 121, 122, 125, 126, 128, 132, 133, 135, 135, 136, 138, 142, 146, 146, 147, 157, 158, 160, 163, 164, 165]}, "dispersion_cm-1": {"(ζ, 0, 0)": {"ζ = 0": [0, 0, 0, 13, 13, 14, 14, 20, 21, 29, 29, 39, 39, 40, 40, 50, 56, 56, 66, 68, 72, 76, 80, 84, 84, 102, 110, 110, 130, 132, 132, 134, 134, 135, 137, 137, 138, 138, 139, 139, 147, 152, 159, 162, 167, 175, 177, 179, 180, 181, 182], "ζ = 3/4*": [35, 36, 40, 42, 43, 44, 44, 44, 45, 45, 50, 53, 57, 64, 65, 65, 69, 80, 81, 82, 94, 97, 102, 103, 106, 114, 118, 120, 121, 122, 122, 123, 126, 128, 130, 130, 131, 131, 139, 143, 146, 147, 152, 153, 155, 162, 163, 164, 169, 170, 170], "ζ = 3/2": [36, 37, 38, 45, 45, 46, 46, 49, 51, 52, 55, 56, 57, 64, 65, 65, 66, 71, 77, 80, 82, 83, 84, 87, 89, 89, 90, 103, 114, 119, 119, 122, 125, 125, 128, 132, 132, 133, 135, 135, 136, 138, 140, 142, 142, 155, 157, 158, 161, 163, 164]}, "(ζ, ζ, 0)": {"ζ = 0": [0, 0, 0, 13, 13, 14, 14, 20, 21, 29, 29, 39, 39, 40, 40, 50, 56, 56, 66, 68, 72, 76, 80, 84, 84, 102, 110, 110, 130, 132, 132, 134, 134, 135, 137, 137, 138, 138, 139, 139, 147, 152, 159, 162, 167, 175, 177, 179, 180, 181, 182], "ζ = 1/3*": [45, 45, 46, 47, 47, 47, 48, 57, 58, 60, 60, 60, 60, 78, 78, 79, 79, 93, 93, 96, 96, 109, 110, 110, 113, 113, 113, 114, 114, 115, 115, 115, 115, 124, 125, 125, 127, 127, 127, 127, 131, 131, 132, 133, 133, 149, 149, 150, 150, 150, 150], "ζ = 1/2": [39, 40, 41, 45, 46, 46, 48, 50, 54, 55, 55, 56, 58, 65, 70, 71, 72, 76, 79, 85, 88, 88, 89, 89, 92, 93, 94, 104, 119, 119, 121, 123, 125, 126, 128, 132, 133, 134, 136, 136, 137, 142, 145, 147, 147, 157, 158, 160, 162, 164, 165]}, "(0, 0, ζ)": {"ζ = 0": [0, 0, 0, 13, 13, 14, 14, 20, 21, 29, 29, 39, 39, 40, 40, 50, 56, 56, 66, 66, 68, 72, 80, 80, 84, 84, 102, 110, 110, 132, 132, 134, 134, 135, 135, 137, 137, 138, 138, 139, 139, 152, 159, 159, 168, 177, 179, 179, 180, 181, 182], "ζ = 3/4*": [4, 4, 6, 11, 11, 15, 15, 16, 24, 29, 29, 39, 39, 40, 40, 49, 56, 56, 67, 67, 68, 72, 80, 80, 85, 85, 102, 109, 109, 132, 132, 133, 133, 135, 135, 137, 137, 138, 138, 139, 139, 152, 159, 159, 168, 177, 178, 179, 180, 181, 182], "ζ = 3/2": [8, 8, 8, 8, 11, 12, 16, 16, 25, 29, 29, 39, 39, 40, 40, 49, 56, 56, 67, 67, 69, 72, 79, 79, 85, 85, 102, 110, 110, 132, 132, 133, 133, 135, 135, 137, 137, 138, 138, 139, 139, 152, 159, 159, 168, 176, 178, 180, 180, 181, 182]}}, "density_of_states": {"bin_width_cm-1": 10, "percent_of_modes": [0, 0, 1, 2, 12, 10, 4, 5, 5, 5, 6, 7, 12, 10, 6, 7, 5, 1, 0]}, "mean_frequency_cm-1": 101, "mean_frequency_by_element_cm-1": {"Bi": 73, "Sn": 80, "Se": 120}, "debye_temperature_of_the_mean_frequency_K": 195, "widest_gap_cm-1": 0, "zero_point_energy_meV_per_atom": 18.9, "vibrational_free_energy_meV_per_atom": {"50 K": 17, "100 K": 10, "200 K": -20, "298 K": -62, "600 K": -235, "1000 K": -524}, "vibrational_entropy_J_per_K_mol_atoms": {"50 K": 8.5, "100 K": 20.5, "200 K": 36.0, "298 K": 45.6, "600 K": 62.8, "1000 K": 75.5}, "isochoric_heat_capacity_J_per_K_mol_atoms": {"50 K": 13.2, "100 K": 20.6, "200 K": 23.7, "298 K": 24.4, "600 K": 24.8, "1000 K": 24.9}, "isochoric_specific_heat_at_298_K_J_per_g_K": 0.192, "mean_on_site_force_constant_N_per_m": {"Bi": 85, "Sn": 51, "Se": 72}, "rms_displacement_along_one_axis_at_298_K_Å": {"Bi": 0.113, "Sn": 0.121, "Se": 0.105}, "rms_displacement_along_one_axis_at_0_K_Å": {"Bi": 0.037, "Sn": 0.045, "Se": 0.045}, "rms_displacement_by_axis_at_298_K_Å": {"Bi": {"c": 0.131, "perpendicular to c": 0.103}, "Sn": {"c": 0.138, "perpendicular to c": 0.111}, "Se": {"c": 0.117, "perpendicular to c": 0.099}}}, "structure": {"cell": {"a": 4.154, "c": 98.286}, "sites": [["Bi", "6c", 0, 0, 0.2359], ["Bi", "6c", 0, 0, 0.2956], ["Bi", "6c", 0, 0, 0.4701], ["Sn", "3a", 0, 0, 0], ["Se", "6c", 0, 0, 0.0534], ["Se", "6c", 0, 0, 0.1171], ["Se", "6c", 0, 0, 0.1808], ["Se", "6c", 0, 0, 0.3512], ["Se", "6c", 0, 0, 0.415]], "relaxed_in": "r²SCAN+rVV10", "starting_structure": "a guess, made by putting other elements into another crystal's structure, and relaxing or resizing it with learned potentials"}, "ground_state": {"method": "r²SCAN+rVV10", "program": "dft", "energy_above_hull_meV_per_atom": 4, "magnetic_order": "none"}, "notes_on_the_results": {"notes": ["The optical frequencies at Γ are without the shift of the longitudinal modes, which takes none above the highest.", "The zone's boundary is listed only where a wave doubles the cell. The softest mode there has 55% of its kinetic energy on Bi, 34% on Se and 11% on Sn, and moves the atoms mostly perpendicular to c.", "The spectrum has no gap wider than 6 cm⁻¹.", "The displacements are rough, since they rest on long waves that slide layers, chains or molecules past one another."]}, "run_times": {"this_property": ["r²SCAN+rVV10 single point, 64 runs: from 16 s (17 atoms, 200 k-points) to 7.7 min (34 atoms, 100 k-points) on 16 vCPUs, summing to 3.3 h.", "r²SCAN DFPT permittivity and Born charges with their ground state (17 atoms, 100 k-points, further k-points of its own for the field's response): 3.9 min on 16 vCPUs (Intel Xeon).", "phonopy, phonon spectrum and thermal properties from given force constants (17 atoms): 4 s on 4 vCPUs (AMD EPYC).", "phonopy, phonon density of states from given force constants (17 atoms): 3 s on 4 vCPUs (AMD EPYC).", "phonopy, phonon dispersion from given force constants (17 atoms): 1 s on 4 vCPUs (AMD EPYC).", "Together these used 53 vCPU-hours."]}}